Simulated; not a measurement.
{"formula": "MoPd5Au2", "space_group": "I4/mmm", "property": "Bader charges", "method": {"name": "r²SCAN, with Bader's analysis of the density", "program": "our DFT code", "known_error": "In our tests on over 100 crystals, our DFT code's and VASP's mean charges of an element differed by 0.01 e in the median, and by about 0.3 e at most, in perchlorates, where our DFT code's match a calculation with all the electrons."}, "notes": ["Sites are numbered by element in the order of the structure's list, and are given only where an element's atoms differ by 0.05 e or more.", "A Bader charge is not an oxidation state: in a salt it's usually smaller, and in an alloy it also counts how the atoms share the space.", "Our own script averages the atoms' charges, and gives any maximum of the density on a bond between two like atoms of a non-metal or metalloid to those atoms.", "Electrons between the atoms, as in an electride, count as an atom's unless the density has a maximum there.", "The values leave out spin–orbit coupling.", "The remaining notes are on the crystal's structure and ground state.", "r²SCAN can give a metal moments that are too large, or that the real one lacks, and can choose the wrong order."], "values": {"mean_charges_e": {"Mo": 1.08, "Pd": -0.16, "Au": -0.14}, "charges_of_unlike_sites_e": {"Pd1": -0.25, "Pd2": -0.14}, "mean_basin_volumes_Å3": {"Mo": 13.4, "Pd": 15.2, "Au": 17.6}}, "structure": {"cell": {"a": 3.971, "c": 15.789}, "sites": [["Mo", "2a", 0, 0, 0], ["Pd", "2b", 0, 0, 0.5], ["Pd", "8g", 0, 0.5, 0.1176], ["Au", "4e", 0, 0, 0.2529]], "relaxed_in": "r²SCAN", "starting_structure": "a calculated one from the Alexandria database"}, "ground_state": {"method": "r²SCAN", "program": "our DFT code", "energy_above_hull_meV_per_atom": 23, "magnetic_order": "antiferromagnetic"}, "run_times": {"this_property": ["Our DFT code, r²SCAN single point with Bader charges (16 atoms, 400 k-points, spin-polarised): 1.7 min on 16 vCPUs (AMD EPYC)."]}}